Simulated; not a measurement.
{"series": "Guests making the same hops into vacancies of amorphous Ta₅₀C₂₅N₂₅, in which only the guest changes", "guest": "Sn", "host": "amorphous Ta₅₀C₂₅N₂₅", "what": "One Sn atom on a site of Ta, hopping into a vacancy of that site's element beside it. A real glass needn't diffuse by vacancies, which can close up, above all when it's warm.", "method": "Plane-wave PAW DFT in our DFT code, in neutral cells at the host's own lattice, with a Gaussian smearing of 0.1 eV and no vibrational terms. r²SCAN relaxed the atoms to about 0.025 eV/Å, and ran climbing-image elastic bands to 0.06, at the one k-point (¼, ¼, ¼) and without the program's default test that a top has only one unstable direction. Its energies are single points with a search for lower electronic states, on a shifted 2×2×2 mesh, with a smooth cutoff centred on 510 eV, and are extrapolated to no smearing. PBEsol and RPBE have the same structures, scaled to the host's volume in that functional, with no relaxation or search of their own, so a very low barrier can come out negative. They start from r²SCAN's state, or for a foreign guest from V to Ni afresh, with a moment on it.", "search": "The learned potential PET-MAD-S 1.6 tried 24 random vacancies, each with up to three of its nearest like atoms. 22 stayed open at both ends of a hop with a barrier, and each took its easiest such hop. r²SCAN ran 12 of them for the host's own atom, and these are among those that it confirmed. So they aren't a fair sample of all its sites, and probably favour that atom over a guest. A guest starts from that atom's band. The potential also relaxed three bowed paths for it, and r²SCAN ran the lowest that went another way, if that was about as low. Other neighbours' hops, and the vacancy's way back round the guest, weren't tried.", "definitions": "The substitution energy is that of exchanging a host atom for the guest, with both elements as reservoirs. It and the binding count from any lower state to which the host relaxed once its atom was put back (host_settled_by_eV). A vacancy's formation energy is against its own element too. The binding is positive where the guest makes the vacancy cheaper to form. The barrier is the path's top over its start. The activation over the host's own atom is the guest's barrier, less that atom's on the same hop and less the binding. An element's reference is its crystal, relaxed in each functional: white (β) Sn; body-centred cubic Ta. A rate is (kT/h) exp(−barrier/kT), with that prefactor assumed, for a guest that is already at the start. It ignores the hop back, and so is no rate of diffusion. Neighbours lie within 0.45 Å of the sum of the two covalent radii. Charges and volumes are Bader's, and are null where the program warned of unstable basins at or beside the guest, and for Be, whose charges proved erratic. Moments are Hirshfeld's, and in a host that is otherwise no magnet a small one on the cell alone may be an artefact. atoms_near lists those within 3.6 Å of the guest, by their x, y and z from it in Å. band is at the one k-point, and gives each image's distance of the guest from its start in Å, and its energy in eV. Of the other bands, an unfinished one was usually stopped as too high, so its top is no saddle, and one to no well ends under 0.05 eV below its top. band's_warnings are the program's own codes. estimated_change_at_a_relaxed_volume_eV comes from the pressures and the bulk modulus, and isn't included in any value.", "lab_check": "This sort of host hasn't been checked. In metallic glasses, changes between guests in the main method's mean activation over the host's own atom missed those in measured activation energies of diffusion by 105% of their size.", "known_errors": "Sites differ, and one guest's barriers in one host scatter by a median 60% of their mean. A missed path leaves a barrier too high. Twice as many bowed paths from another seed moved 48 barriers by a mean of 0.000 eV (0.0% of their mean size). Going from the one k-point to the mesh moved 1309 barriers of voids and vacancies by a mean of 0.05 eV (5% of their mean size), and a 3×3×3 mesh then moved 16 voids' barriers by a mean of 0.02 eV (1% of their mean size). VASP's r²SCAN, on the same structures, differed from 23 barriers by a mean of 0.005 eV (0.5% of their mean size). The test of a top's order left 13 voids' barriers unchanged, 12 of them in metallic glasses. Three more, in trial cells of nitrides, gave no comparison, as the repeat found a lower start. No larger cell was tried.", "the_host": {"cells": "3 periodic cells with no surface, chosen from four or five for a low energy and no strong Bragg peak, though so small a cell can be partly ordered or demixed. Learned potentials quenched them from the melt (NEP89, under 1 GPa, at about 800 K/ps; PET-MAD-S 1.6 at about 400 K/ps), with springs to keep hot anions from pairing. The learned PET-MAD-S 1.6 annealed each briefly and kept whichever of 370 or more local disturbances, swaps of unlike atoms among them, lowered it, and r²SCAN relaxed it to about zero stress. Such a glass can still settle further, and a deposited film can be more porous, less pure or crystalline.", "atoms_in_a_cell": {"C": 28, "N": 28, "Ta": 56}, "in_r²SCAN_without_spin": {"density_g_cm3": 13.26, "one_cell's_rough_bulk_modulus_GPa": 240, "states_at_the_Fermi_level_per_eV_and_atom": 0.29, "mean_Bader_charges_e": {"C": -1.75, "N": -1.7, "Ta": 1.73}}}, "over_the_hops": {"on_Ta_sites": {"substitution_energy_eV": {"count": 4, "mean": {"r²SCAN": 3.66, "PBEsol": 3.63, "RPBE": 3.51}, "r²SCAN's_range": [2.79, 4.48], "r²SCAN's_standard_error": 0.4, "methods'_agreement_beyond_0.05_eV": {"on_each_member's_sign": {"agree": 4, "disagree": 0}, "on_each_pair's_order": {"agree": 6, "disagree": 0}}}, "binding_to_the_vacancy_eV": {"count": 1, "mean": {"r²SCAN": 0.15, "PBEsol": 0.09, "RPBE": 0.13}, "methods'_agreement_beyond_0.05_eV": {"on_each_member's_sign": {"agree": 1, "disagree": 0}}}, "barrier_eV": {"count": 1, "mean": {"r²SCAN": 0.1, "PBEsol": 0.05, "RPBE": 0.09}, "methods'_agreement_beyond_0.05_eV": {"on_each_member's_sign": {"agree": 1, "disagree": 0}}}, "activation_over_the_host's_own_atom_eV": {"count": 1, "mean": {"r²SCAN": -1.04, "PBEsol": -0.86, "RPBE": -0.98}, "methods'_agreement_beyond_0.05_eV": {"on_each_member's_sign": {"agree": 1, "disagree": 0}}}}}, "hops": [{"hop": 1, "cell": 1, "between_sites_of": "Ta", "no_barrier": "The guest hardly rests at its start, as its path rises by under 0.05 eV, on the band or in the single points.", "no_binding": "The pair falls from its start with hardly any barrier, so that is no resting place.", "substitution_energy_eV": {"r²SCAN": 3.19, "PBEsol": 3.15, "RPBE": 3.12}, "barrier_of_the_host's_own_atom_eV": {"r²SCAN": 1.54, "PBEsol": 1.58, "RPBE": 1.54}, "vacancy's_formation_energy_with_no_guest_eV": {"r²SCAN": 2.7, "PBEsol": 3.16, "RPBE": 2.43}, "in_r²SCAN": {"with_no_vacancy": {"distance_from_the_site_Å": 0.2, "neighbours": {"C": {"count": 3, "shortest_Å": 2.23, "mean_Å": 2.35}, "Ta": {"count": 10, "shortest_Å": 2.82, "mean_Å": 3.08}}, "charge_e": 0.18, "volume_Å³": 18.7, "moment_μB": 0.0}, "at_the_start": {"neighbours": {"C": {"count": 2, "shortest_Å": 2.2, "mean_Å": 2.21}, "Ta": {"count": 8, "shortest_Å": 2.82, "mean_Å": 3.09}}, "charge_e": 0.34, "volume_Å³": 21.0, "moment_μB": 0.0, "atoms_near": "C -0.18 -1.29 -1.77; C 0.44 2.09 0.56; C -2.43 -1.27 0.45; Ta 1.21 0.86 2.40; Ta 0.36 -2.85 -0.60; Ta -0.49 0.48 -2.89; Ta -2.90 0.60 -0.63; Ta -2.04 -0.08 2.25; Ta -0.48 2.98 -1.25; Ta 1.20 -2.12 2.18; C 0.93 1.86 -2.68; Ta -1.20 2.73 1.63; N -2.12 1.89 -2.13; Ta -2.27 -2.21 -1.65"}}}, {"hop": 2, "cell": 2, "between_sites_of": "Ta", "no_barrier": "From both sites the guest relaxed to within 1 Å of one place, so it makes no hop between them.", "no_binding": "The guest's places with and without the vacancy are 2.7 Å apart, so the difference between two sites would count as binding.", "doubts": ["At the start, the guest lies over 1 Å from its place in the hop of the host's own atom."], "substitution_energy_eV": {"r²SCAN": 2.79, "PBEsol": 2.78, "RPBE": 2.58}, "barrier_of_the_host's_own_atom_eV": {"r²SCAN": 1.11, "PBEsol": 1.12, "RPBE": 0.91}, "vacancy's_formation_energy_with_no_guest_eV": {"r²SCAN": 2.4, "PBEsol": 2.93, "RPBE": 2.15}, "in_r²SCAN": {"with_no_vacancy": {"distance_from_the_site_Å": 0.3, "neighbours": {"C": {"count": 1, "shortest_Å": 2.58, "mean_Å": 2.58}, "N": {"count": 2, "shortest_Å": 2.5, "mean_Å": 2.52}, "Ta": {"count": 7, "shortest_Å": 2.7, "mean_Å": 3.07}}, "charge_e": 0.41, "volume_Å³": 18.6, "moment_μB": 0.0}, "at_the_start": {"neighbours": {"C": {"count": 2, "shortest_Å": 2.45, "mean_Å": 2.45}, "Ta": {"count": 7, "shortest_Å": 3.02, "mean_Å": 3.19}}, "charge_e": 0.54, "volume_Å³": 20.8, "moment_μB": 0.0, "atoms_near": "C -1.96 0.48 1.39; C 1.24 -0.62 -2.02; C -2.15 0.51 -1.93; C 0.93 -2.76 0.49; N 2.28 1.86 0.43; Ta 0.51 2.97 -0.09; Ta -0.85 -0.63 2.86; Ta 1.26 1.60 2.28; Ta -2.37 2.01 -0.16; Ta 1.85 -1.55 2.02; C -1.43 1.69 -2.25; Ta 0.66 1.22 -3.10; C -1.35 -2.44 -2.03; Ta 2.41 -2.37 -1.01"}}}, {"hop": 3, "cell": 2, "between_sites_of": "Ta", "barrier_eV": {"r²SCAN": 0.1, "PBEsol": 0.05, "RPBE": 0.09}, "end_over_start_eV": {"r²SCAN": -1.43, "PBEsol": -1.55, "RPBE": -1.41}, "substitution_energy_eV": {"r²SCAN": 4.2, "PBEsol": 4.13, "RPBE": 4.09}, "binding_to_the_vacancy_eV": {"r²SCAN": 0.15, "PBEsol": 0.09, "RPBE": 0.13}, "activation_over_the_host's_own_atom_eV": {"r²SCAN": -1.04, "PBEsol": -0.86, "RPBE": -0.98}, "barrier_of_the_host's_own_atom_eV": {"r²SCAN": 0.99, "PBEsol": 0.83, "RPBE": 0.94}, "vacancy's_formation_energy_with_no_guest_eV": {"r²SCAN": 2.45, "PBEsol": 3.0, "RPBE": 2.22}, "log10_of_the_hop's_rate_per_s": {"100 °C": {"r²SCAN": 11.5, "PBEsol": 12.2, "RPBE": 11.6, "spread": 0.7}, "400 °C": {"r²SCAN": 12.4, "PBEsol": 12.7, "RPBE": 12.4, "spread": 0.3}}, "in_r²SCAN": {"with_no_vacancy": {"distance_from_the_site_Å": 0.4, "neighbours": {"C": {"count": 3, "shortest_Å": 2.13, "mean_Å": 2.36}, "N": {"count": 1, "shortest_Å": 2.24, "mean_Å": 2.24}, "Ta": {"count": 9, "shortest_Å": 2.89, "mean_Å": 3.03}}, "charge_e": 0.85, "volume_Å³": 15.9, "moment_μB": 0.0}, "at_the_start": {"neighbours": {"C": {"count": 3, "shortest_Å": 2.16, "mean_Å": 2.3}, "N": {"count": 1, "shortest_Å": 2.16, "mean_Å": 2.16}, "Ta": {"count": 8, "shortest_Å": 2.92, "mean_Å": 3.06}}, "charge_e": 1.08, "volume_Å³": 16.0, "moment_μB": 0.0, "atoms_near": "N 1.17 0.89 1.57; C -1.46 0.04 -1.59; C -1.51 0.71 1.59; C 1.54 0.93 -1.62; Ta -2.91 -0.22 0.03; Ta 2.63 -0.96 -0.92; Ta 0.64 -2.94 0.34; C 1.05 -2.22 -1.79; Ta -0.24 -0.25 3.07; Ta -1.20 -2.30 -1.71; Ta 2.35 -0.76 1.89; Ta 0.45 -0.32 -3.07; Ta 2.51 1.93 0.06; N 0.86 -2.08 2.37"}, "at_the_top": {"neighbours": {"C": {"count": 3, "shortest_Å": 2.14, "mean_Å": 2.24}, "N": {"count": 1, "shortest_Å": 2.12, "mean_Å": 2.12}, "Ta": {"count": 10, "shortest_Å": 2.97, "mean_Å": 3.24}}, "charge_e": 1.25, "volume_Å³": 16.4, "moment_μB": 0.0, "atoms_near": "N 1.22 0.41 1.69; C -1.45 -0.47 -1.50; C -1.47 0.27 1.66; C 1.64 0.45 -1.60; Ta -2.87 -0.73 0.15; Ta 2.59 1.47 0.13; Ta 2.65 -1.41 -0.85; Ta 0.51 -0.81 -3.01; Ta -0.20 -0.71 3.12; Ta 2.38 -1.22 1.96; C 1.08 -2.66 -1.71; Ta -1.14 -2.73 -1.62; Ta 0.79 2.32 -2.34; Ta -2.00 1.99 -1.96; Ta 0.69 -3.41 0.40; C -2.91 0.48 2.03"}, "moving_most_across_the_top": "the guest", "at_the_end": {"neighbours": {"C": {"count": 2, "shortest_Å": 2.17, "mean_Å": 2.26}, "N": {"count": 1, "shortest_Å": 2.36, "mean_Å": 2.36}, "Ta": {"count": 5, "shortest_Å": 2.82, "mean_Å": 3.05}}, "charge_e": 1.0, "volume_Å³": 16.5, "moment_μB": 0.0}, "jump_Å": 2.0, "neighbours_left_behind": 8, "other_atoms_that_moved_over_1_Å": [], "band": [[0.0, 0.0], [0.5, 0.12], [0.8, -0.09], [1.2, -0.69], [1.5, -1.1], [1.8, -1.26], [2.0, -1.3]], "moved_with_spin": false, "rise_in_the_cell's_pressure_from_start_to_top_GPa": -0.02, "estimated_change_at_a_relaxed_volume_eV": {"barrier": 0.0}}}, {"hop": 4, "cell": 3, "between_sites_of": "Ta", "no_barrier": "The guest hardly rests at its start, as its path rises by under 0.05 eV, on the band or in the single points.", "no_binding": "The guest's places with and without the vacancy are 1.1 Å apart, so the difference between two sites might count as binding.", "substitution_energy_eV": {"r²SCAN": 4.48, "PBEsol": 4.44, "RPBE": 4.24}, "barrier_of_the_host's_own_atom_eV": {"r²SCAN": 1.76, "PBEsol": 1.78, "RPBE": 1.61}, "vacancy's_formation_energy_with_no_guest_eV": {"PBEsol": 3.62, "RPBE": 2.88}, "in_r²SCAN": {"with_no_vacancy": {"distance_from_the_site_Å": 0.5, "neighbours": {"N": {"count": 4, "shortest_Å": 2.2, "mean_Å": 2.28}, "Ta": {"count": 8, "shortest_Å": 2.84, "mean_Å": 3.08}}, "charge_e": 0.85, "volume_Å³": 16.9, "moment_μB": 0.0}, "at_the_start": {"neighbours": {"C": {"count": 1, "shortest_Å": 2.2, "mean_Å": 2.2}, "N": {"count": 3, "shortest_Å": 2.03, "mean_Å": 2.16}, "Ta": {"count": 5, "shortest_Å": 2.75, "mean_Å": 3.22}}, "charge_e": 1.63, "volume_Å³": 14.9, "moment_μB": 0.0, "atoms_near": "N 1.68 -0.70 0.89; N -1.13 -1.74 0.09; C -1.42 1.15 1.23; N -0.55 1.46 -1.80; N 1.18 -1.61 -1.85; Ta -0.54 2.69 0.06; Ta 3.02 -0.51 -0.69; Ta -0.59 -2.84 -1.64; N -2.11 -1.24 -2.31; Ta -3.11 -1.43 -0.31; Ta 1.53 2.11 -2.29; Ta 1.69 -2.63 1.67"}}}], "run_times": ["r²SCAN relaxations and elastic bands in our DFT code, for a hop into a vacancy, 4 runs (111 atoms): 32 to 45 s each on one H200.", "searches for lower electronic states, and single points in r²SCAN, PBEsol and RPBE, in our DFT code, 6 runs (111 to 112 atoms): 37 to 116 s each on one H200.", "a search for paths on the learned potential PET-MAD-S 1.6, 4 runs (111 atoms): 65 to 375 s each on 4 vCPUs (AMD EPYC).", "r²SCAN relaxations and elastic bands in our DFT code, for a hop into a vacancy, 4 runs (111 atoms): 334 to 884 s each on 16 vCPUs (AMD EPYC 9R45, Intel Xeon, Intel Xeon 6975P-C).", "searches for lower electronic states, and single points in r²SCAN, PBEsol and RPBE, in our DFT code, 8 runs (111 to 112 atoms): 715 to 6,251 s each on 16 vCPUs (AMD EPYC, AMD EPYC 9755, Intel Xeon, Intel Xeon 6975P-C).", "r²SCAN relaxations in our DFT code, of a guest on the host's site, 4 runs (112 atoms): 135 to 329 s each on 8 vCPUs (AMD EPYC).", "r²SCAN relaxation of an element's crystal in our DFT code, 2 runs (1 to 2 atoms): 11 to 33 s each on 8 vCPUs (AMD EPYC).", "PBEsol relaxation of an element's crystal in our DFT code, 2 runs (1 to 2 atoms): 8 to 26 s each on 8 vCPUs (AMD EPYC).", "RPBE relaxation of an element's crystal in our DFT code, 2 runs (1 to 2 atoms): 9 to 28 s each on 8 vCPUs (AMD EPYC).", "searches for lower electronic states, and single points in r²SCAN, PBEsol and RPBE, in our DFT code (112 atoms): 44 s on one H100."]}